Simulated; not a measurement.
{"formula": "Pb2ZrTiO6", "space_group": "P4mm", "property": "Pockels effect", "method": {"name": "r²SCAN perturbation theory for χ⁽²⁾, the Raman tensors, the Born charges and the vibrations at Γ, in a clamped cell at 0 K and at low optical frequency", "program": "The DFT code, with our own scripts for combining those by Veithen, Gonze and Ghosez's formula", "known_error": "In our tests on ten bulk crystals with gaps over 1.5 eV in r²SCAN, a main entry was typically 16% from the measured one and 0.6 to 1.3 times it, but three or four times off against films of AlN and GaN, and other entries were rougher."}, "notes": ["r is in Voigt's notation, with x, y and z along a, b and c. Symmetry gives the entries that aren't listed, and all change sign in the inverted crystal.", "Each largest value is over all polarisations of the light and directions of the field. The field's sense, which isn't given, is the one that makes r positive, and its parts' signs follow that.", "A field E changes the refractive index n by −n³rE/2.", "Where a cation has a lone pair, as Pb, Bi and Sn can, r²SCAN can greatly overstate the polar distortion, as it did in PbTiO₃ and Sn₂P₂S₆.", "The values leave out spin–orbit coupling.", "The remaining notes are on the crystal's structure and ground state.", "The gap in r²SCAN is typically 20 to 30% too narrow, by our tests.", "With spin–orbit coupling a gap in r²SCAN is usually too narrow, so it needn't be nearer the real one than the gap without."], "caution": "Some of these results are doubtful; see the notes after them.", "values": {"largest_r_pm_per_V": 28.9, "largest_n3r_pm_per_V": 396, "largest_n3r_over_the_permittivity_along_the_field_pm_per_V": 6.07, "of_the_largest_r": {"light_polarised": "at θ = 45° from z, at any φ", "field": "at θ = 79° from z and at the light's φ", "electrons_part_pm_per_V": 1.47, "ions_part_pm_per_V": 27.5, "clamped_permittivity_along_the_field": 156.0, "vibrations_that_give_most": [{"frequency_cm-1": 51, "part_pm_per_V": 21.8, "kinetic_energy": "47% on O, 34% on Pb and 13% on Zr"}, {"frequency_cm-1": 220, "part_pm_per_V": 4.01, "kinetic_energy": "44% on Zr, 42% on O and 11% on Ti"}]}, "of_the_largest_n3r_over_the_permittivity": {"light_polarised": "at θ = 53° from z, at any φ", "field": "at θ = 12° from z and at the light's φ", "refractive_index": 2.4, "r_pm_per_V": 11.6, "electrons_part_pm_per_V": 1.06, "ions_part_pm_per_V": 10.5, "clamped_permittivity_along_the_field": 26.4, "vibrations_that_give_most": [{"frequency_cm-1": 51, "part_pm_per_V": 4.53, "kinetic_energy": "47% on O, 34% on Pb and 13% on Zr"}, {"frequency_cm-1": 153, "part_pm_per_V": 2.22, "kinetic_energy": "36% on Pb, 32% on Zr and 25% on O"}]}, "r_pm_per_V": {"r51": 28.4, "r13": 7.09, "r33": 3.94}, "electrons_parts_pm_per_V": {"r51": 1.38, "r13": 1.3, "r33": -0.05}, "ions_parts_pm_per_V": {"r51": 27.0, "r13": 5.78, "r33": 3.99}, "refractive_indices_for_light_polarised": {"across c": 2.426, "along c": 2.358}}, "measured": ["Measured on PbZr0.5Ti0.5O3 (alloy, P4mm): refractive index 2.54 (film, ellipsometry at 633 nm)."], "structure": {"cell": {"a": 5.646, "c": 4.324}, "sites": [["Pb", "2c", 0.5, 0, 0], ["Zr", "1a", 0, 0, 0.4384], ["Ti", "1b", 0.5, 0.5, 0.4486], ["O", "1a", 0, 0, 0.8948], ["O", "1b", 0.5, 0.5, 0.8516], ["O", "4d", 0.2584, 0.2584, 0.3537]], "relaxed_in": "r²SCAN", "starting_structure": "a calculated one from the Materials Project"}, "ground_state": {"method": "r²SCAN", "program": "dft", "energy_above_hull_meV_per_atom": 21, "magnetic_order": "none"}, "notes_on_the_results": {"notes": ["The electrons' response keeps r²SCAN's own gap, which is about 3.2 eV on its k-mesh, though a mesh can miss the band edges. The cell is clamped, as above its acoustic resonances, so the part that a piezoelectric strain adds is left out.", "An error of 0.06 eV/Å² in the force constants could change the largest r by up to about 4.63 pm/V.", "The product n³r is largest for about the same light and field as r."]}, "run_times": {"this_property": ["r²SCAN DFPT Raman tensors and χ⁽²⁾ with their ground state (10 atoms, 36 k-points, 175-point k-mesh for the density and further k-points of its own for the field's response): 34 s on 16 vCPUs (AMD EPYC).", "r²SCAN DFPT Γ-point phonons, permittivity and Born charges with their ground state (10 atoms, 72 k-points, further k-points of its own for the field's response): 61 s on 4 vCPUs (Intel Xeon 6975P-C).", "r²SCAN DFPT Γ-point phonons with their ground state (10 atoms, 250 k-points): 62 s on 4 vCPUs (Intel Xeon 6975P-C).", "Together these used 17 vCPU-minutes."]}}